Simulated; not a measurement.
{"formula": "LaAg6Sn6", "space_group": "Immm", "property": "electric field gradients and quadrupole couplings", "method": {"name": "r²SCAN", "program": "dft", "known_error": "In our tests on 74 crystals, 83 quadrupole couplings of various elements lay typically 10% from the measured ones, and within 25% four times in five, though small ones can be far off."}, "notes": ["The gradients are for atoms at rest. Vzz is the tensor's principal value of largest size. A coupling is the size of eQVzz/h, for the isotope's tabulated quadrupole moment Q (Stone, IAEA, INDC(NDS)-0833, 2021). A site's number counts its element's sites in the structure's order.", "Spin–orbit coupling is left out, which can move the gradients at and beside Sn. In our tests it moved some heavy elements' by next to nothing, and Bi's in Bi₂Se₃ by over half.", "The remaining notes are on the crystal's structure and ground state.", "r²SCAN puts grey tin, the reference for Sn, about 0.1 eV per atom too far below white tin, the metal (against the real difference in Mehl et al., arXiv:2010.07168). So a metal's formation energy can be about 0.1 eV too high for each Sn atom, as our fit to measured intermetallics also finds, with a wide scatter. That changes its energy above the hull only where elemental Sn is a competing phase."], "structure": {"cell": {"a": 6.003, "b": 9.527, "c": 10.198}, "sites": [["La", "2a", 0, 0, 0], ["Ag", "4h", 0, 0.2478, 0.5], ["Ag", "8k", 0.25, 0.25, 0.25], ["Sn", "4g", 0, 0.3473, 0], ["Sn", "4i", 0, 0, 0.3342], ["Sn", "4j", 0.5, 0, 0.1625]], "relaxed_in": "r²SCAN", "starting_structure": "a calculated one from the Alexandria database"}, "values": {"sites": {"La": {"Vzz_1e21_V_per_m2": 2.06, "asymmetry": 0.6, "Vzz_axis": "along b (towards a neighbouring Sn)", "isotope": "139La", "quadrupole_coupling_size_MHz": 10.2, "highest_NQR_line_MHz": 2.11}, "Ag1": {"Vzz_1e21_V_per_m2": -1.12, "asymmetry": 0.34}, "Ag2": {"Vzz_1e21_V_per_m2": -1.28, "asymmetry": 0.57}, "Sn1": {"Vzz_1e21_V_per_m2": -13.4, "asymmetry": 0.13}, "Sn2": {"Vzz_1e21_V_per_m2": 16.7, "asymmetry": 0.43}, "Sn3": {"Vzz_1e21_V_per_m2": 10.4, "asymmetry": 0.65}}}, "ground_state": {"method": "r²SCAN", "program": "dft", "energy_above_hull_meV_per_atom": 74, "magnetic_order": "none"}, "notes_on_the_results": {"notes": ["At Ag1, Ag2, Sn1, Sn2 and Sn3, a coarser mesh of k-points may change the gradient by up to a quarter, or by 0.04 × 10²¹ V/m² where it is small."]}, "run_times": {"this_property": ["r²SCAN single point with electric field gradients, 2 runs (13 atoms): 17 s (320 k-points) and 23 s (720 k-points) on 16 vCPUs (AMD EPYC)."]}}